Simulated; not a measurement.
{"formula": "Sc2Se", "space_group": "C2/m", "property": "Bader charges", "method": {"name": "r²SCAN, with Bader's analysis of the density", "program": "our DFT code", "known_error": "In our tests on over 100 crystals, our DFT code's and VASP's mean charges of an element differed by 0.01 e in the median, and by about 0.3 e at most, in perchlorates, where our DFT code's match a calculation with all the electrons."}, "notes": ["Sites are numbered by element in the order of the structure's list, and are given only where an element's atoms differ by 0.05 e or more.", "A Bader charge is not an oxidation state: in a salt it's usually smaller, and in an alloy it also counts how the atoms share the space.", "Our own script averages the atoms' charges, and gives any maximum of the density on a bond between two like atoms of a non-metal or metalloid to those atoms.", "Electrons between the atoms, as in an electride, count as an atom's unless the density has a maximum there."], "caution": "The crystal's structure or ground state is in some doubt; see the notes after the results.", "values": {"mean_charges_e": {"Sc": 0.83, "Se": -1.65}, "charges_of_unlike_sites_e": {"Sc1": 1.13, "Sc2": 0.52}, "mean_basin_volumes_Å3": {"Sc": 17.1, "Se": 28.2}}, "structure": {"cell": {"a": 10.615, "b": 3.555, "c": 7.539, "beta": 118.88}, "sites": [["Sc", "4i", 0.0654, 0, 0.3421], ["Sc", "4i", 0.3506, 0, 0.9501], ["Se", "4i", 0.3345, 0, 0.3188]], "relaxed_in": "r²SCAN", "starting_structure": "a calculated one from the Alexandria database"}, "ground_state": {"method": "r²SCAN", "program": "our DFT code", "energy_above_hull_meV_per_atom": 105, "magnetic_order": "none"}, "notes_on_the_results": {"notes": ["The remaining notes are on the crystal's structure and ground state.", "Another structure of this formula, one built by analogy with a form of Sc₂Te, in space group Pnma, lies 79 meV per atom below the crystal."]}, "run_times": {"this_property": ["Our DFT code, r²SCAN single point with Bader charges (6 atoms, 735 k-points): 32 s on 4 vCPUs (AMD EPYC)."]}}